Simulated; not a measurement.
{"formula": "TiTaNi", "space_group": "Fmmm", "property": "optical response and colour of a metal", "method": {"name": "r²SCAN", "program": "dft", "known_error": "In our tests on 21 metals, its reflectance near 633 nm missed the measured one by 4 percentage points in the median, but by 19 to 28 in copper, TiN and AuAl₂, and in an earlier test by 38 in VN."}, "notes": ["The spectrum is that of independent particles, without local fields or spin–orbit coupling. The free electrons' damping isn't calculated, but taken as 0.1 eV. The transitions between bands are smeared by 0.1 eV, and their lifetimes, which would smooth peaks and dips, are left out.", "A reflectance is a flat surface's at normal incidence, and the colour is that of its mirror reflection in daylight. They and ε are means over polarisations. The film is free-standing and has that mean ε, and the sunlight is AM1.5G. The sphere is far smaller than the wavelength, and a value for a range is a mean over photon energy.", "These are the figures of the magnetic order that is given, and can change much with that order. The plasma energy and colour can be far off if the moments are false.", "The lowest plasmon is taken as the first energy at which ε₁ rises through zero with an ε₂ under 2, or under 5 if that zero is sharp. The strongest peak of energy loss can lie far higher. Over 8 eV ε₁ often grazes zero, so the plasmon can be many eV wide, and another zero could have counted. Its energy hasn't been tested against measurement."], "caution": "The crystal's structure or ground state is in some doubt; see the notes after the results.", "values": {"unscreened_plasma_energy_of_free_electrons_eV": 3.44, "least_unscreened_plasma_energy_over_polarisations_eV": 3.28, "polarisation_of_plasmon_and_onset": "along c", "lowest_plasmon_eV": 10.12, "interband_onset_eV": null, "reflectance_percent": {"450 nm": 55, "550 nm": 61, "633 nm": 64, "650 nm": 64}, "permittivity_at_633_nm": {"ε1": -7.5, "ε2": 28}, "interband_ε2": {"0.5 eV": 96, "0.75 eV": 68, "1 eV": 58, "1.25 eV": 44, "1.5 eV": 36, "2 eV": 27, "3 eV": 17, "5 eV": 9.8}, "plasmonic_quality_−ε1/ε2_at_633_nm": 0.27, "colour_CIELAB": {"L*": 82, "a*": 2, "b*": 5, "C*": 6}, "sunlight_absorbed_by_an_opaque_piece_percent": 36, "daylight_through_a_10_nm_film_percent": 19, "width_of_hyperbolic_range_eV": 0.0, "absorption_of_a_small_sphere_in_water_um2_per_um3": {"400 to 700 nm": 13, "700 to 1350 nm": 3.7}, "mean_interband_ε2_from_800_to_2500_nm": 58}, "structure": {"cell": {"a": 4.864, "b": 8.408, "c": 8.821}, "sites": [["Ti", "8i", 0, 0, 0.1571], ["Ta", "8h", 0, 0.3393, 0], ["Ni", "8f", 0.25, 0.25, 0.25]], "relaxed_in": "r²SCAN", "starting_structure": "a calculated one from the Alexandria database"}, "ground_state": {"method": "r²SCAN", "program": "dft", "energy_above_hull_meV_per_atom": 7, "magnetic_order": "ferromagnetic", "kind_of_order_is_decided_in_this_method": false}, "notes_on_the_results": {"notes": ["The free electrons' plasma energy is 3.44 eV (3.3 along a, 3.3 along b and 3.7 along c). The plasmon is given for light polarised along c, where the crystal conducts best. That polarisation's ε₁ first rises through zero at 2.43 eV, but with an ε₂ of 17 that is too damped to count as a plasmon. The lowest zero that is sharp, or has little loss, is the plasmon at 10.12 eV.", "For light polarised along c, the ε₂ of the transitions between bands is already over 1 at 0.3 eV, the lowest energy that is looked at, so no onset is given. A clear window, in which it stays under 1 just above the plasmon, is looked for only where the plasmon lies under 5 eV.", "At 633 nm, depending on the polarisation, it reflects 65% along a, 67% along b and 59% along c, a contrast of 7 points by the unrounded values.", "The absorption of a small sphere of it in water has no strong, clear peak between 0.5 and 5 eV, but rises to 56 μm² per μm³ by 5 eV. The sphere's plasmon needs ε₁ near −3.5 and a small ε₂.", "From 0.37 eV to 1.30 eV, ε₁ is negative for one polarisation and positive for another, and that is the widest of several such stretches. But to count as hyperbolic it has to be larger in size than ε₂ in both, and no such range is 0.05 eV wide. Within that stretch it comes nearest at 0.66 eV, where ε is −8.3 + 71i along a, 20 + 88i along b and −30 + 81i along c.", "The remaining notes are on the crystal's structure and ground state.", "DFT often gives a metal weak moments that the real one lacks, so this one's may not be real."]}, "run_times": {"this_property": ["r²SCAN single point with independent-particle optics (6 atoms, 10×10×10 k-mesh, 104 bands, k·p interpolation between the k-points, spin-polarised): 3.0 min on 4 vCPUs (AMD EPYC)."]}}